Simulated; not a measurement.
{"formula": "Cr2PSe6", "space_group": "P-31m", "property": "electric field gradients and quadrupole couplings", "method": {"name": "r²SCAN+rVV10", "program": "dft", "known_error": "In our tests on 74 crystals, none a known magnet or with a U, 83 quadrupole couplings lay typically 10% from the measured ones, but small ones can be far off, and in four salts with nearly degenerate d orbitals Fe's Mössbauer splittings were mostly 1.6 to 3 times too large."}, "notes": ["The gradients are for atoms at rest. Vzz is the tensor's principal value of largest size. A coupling is the size of eQVzz/h, for the isotope's tabulated quadrupole moment Q (Stone, IAEA, INDC(NDS)-0833, 2021).", "The remaining notes are on the crystal's structure and ground state.", "Without a U, r²SCAN+rVV10 can turn an insulating sulfide or selenide with moments into a metal, as r²SCAN did GaV₄S₈ in our tests, though most such metals had no gap in HSE06 either.", "r²SCAN+rVV10 can give a metal moments that are too large, or that the real one lacks, and can choose the wrong order."], "caution": "Some of these results are doubtful; see the notes after them.", "values": {"sites": {"Cr": {"Vzz_1e21_V_per_m2": -0.6, "asymmetry": 0.57, "Vzz_axis": "at 49° to its shortest bond (to Se)", "isotope": "53Cr", "quadrupole_coupling_size_MHz": 2.19, "highest_NQR_line_MHz": 1.15}, "P": {"Vzz_1e21_V_per_m2": 0.76, "asymmetry": 0.37}, "Se": {"Vzz_1e21_V_per_m2": 22.3, "asymmetry": 0.05}}}, "structure": {"cell": {"a": 6.166, "c": 5.702}, "sites": [["Cr", "2c", "1/3", "2/3", 0], ["P", "1a", 0, 0, 0], ["Se", "6k", 0.3243, 0, 0.2408]], "relaxed_in": "r²SCAN+rVV10", "starting_structure": "a calculated one from the Alexandria database"}, "ground_state": {"method": "r²SCAN+rVV10", "program": "dft", "energy_above_hull_meV_per_atom": 52, "magnetic_order": "antiferromagnetic"}, "notes_on_the_results": {"notes": ["By Löwdin's projections, Cr's d orbitals hold 4.82 electrons, and dxy + dx²−y² − (dxz + dyz)/2 − dz² is −0.02, with z along the axis of Vzz. These counts move charge from anions to cations, so they compare only between sites with like neighbours, and to about 0.03 electron. A positive imbalance makes Vzz more positive, but uneven p orbitals, which aren't counted, often outweigh it.", "At P and Se, a coarser mesh of k-points may change the gradient by up to a quarter, or by 0.04 × 10²¹ V/m² where it is small.", "The gradients are those of the magnetic state, whose order, uneven filling of the orbitals or slight distortion can give a site a gradient or an asymmetry that the structure's symmetry forbids. Where it makes a site's atoms differ, the largest is given. Vzz runs from +20.6 to +22.3 at Se. An NQR line leaves out the hyperfine field of that order, which would split it.", "The remaining notes are on the crystal's structure and ground state.", "In its magnetic order, a distortion strains the crystal by up to 0.5% and shifts atoms by up to 0.07 Å, which is averaged out in the structure that is given."]}, "run_times": {"this_property": ["r²SCAN+rVV10 single point with electric field gradients, 2 runs (36 atoms, spin-polarised): 2.0 min (72 k-points) and 2.8 min (144 k-points) on 16 vCPUs (AMD EPYC).", "r²SCAN+rVV10 single point (36 atoms, 192 k-points, spin-polarised): 9.2 min on 16 vCPUs (AMD EPYC).", "Together these used 3.7 vCPU-hours."]}}